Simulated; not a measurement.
{"formula": "La2MnRhSi4", "space_group": "Amm2", "property": "Bader charges", "method": {"name": "r²SCAN, with Bader's analysis of the density", "program": "our DFT code", "known_error": "In our tests on over 100 crystals, our DFT code's and VASP's mean charges of an element differed by 0.01 e in the median, and by about 0.3 e at most, in perchlorates, where our DFT code's match a calculation with all the electrons."}, "notes": ["Sites are numbered by element in the order of the structure's list, and are given only where an element's atoms differ by 0.05 e or more.", "A Bader charge is not an oxidation state: in a salt it's usually smaller, and in an alloy it also counts how the atoms share the space.", "Our own script averages the atoms' charges, and gives any maximum of the density on a bond between two like atoms of a non-metal or metalloid to those atoms.", "Electrons between the atoms, as in an electride, count as an atom's unless the density has a maximum there.", "The remaining notes are on the crystal's structure and ground state.", "r²SCAN can give a metal moments that are too large, or that the real one lacks, and can choose the wrong order."], "structure": {"cell": {"a": 4.139, "b": 4.239, "c": 17.456}, "sites": [["La", "2a", 0, 0, 0], ["La", "2b", 0.5, 0, 0.2029], ["Mn", "2a", 0, 0, 0.3501], ["Rh", "2b", 0.5, 0, 0.853], ["Si", "2a", 0, 0, 0.6362], ["Si", "2a", 0, 0, 0.7774], ["Si", "2b", 0.5, 0, 0.4256], ["Si", "2b", 0.5, 0, 0.5655]], "relaxed_in": "r²SCAN", "starting_structure": "a calculated one from the Open Quantum Materials Database"}, "values": {"mean_charges_e": {"La": 1.46, "Mn": 0.47, "Rh": -1.02, "Si": -0.59}, "charges_of_unlike_sites_e": {"Si1": -0.82, "Si2": -0.36, "Si3": -0.38, "Si4": -0.79}, "mean_basin_volumes_Å3": {"La": 21.2, "Mn": 13.1, "Rh": 20.4, "Si": 19.3}}, "ground_state": {"method": "r²SCAN", "program": "our DFT code", "energy_above_hull_meV_per_atom": 16, "magnetic_order": "antiferromagnetic"}, "run_times": {"this_property": ["Our DFT code, r²SCAN single point with Bader charges (16 atoms, 294 k-points, spin-polarised): 67 s on 16 vCPUs (AMD EPYC)."]}}